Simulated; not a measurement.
{"formula": "Na3HoCl6", "space_group": "P2_1/c", "property": "surface energy and band edges", "of": {"face": "(1 0 -1)", "termination": "Cl, with Cl at 1.01 Å beneath it as cut"}, "method": {"name": "r²SCAN+rVV10 on a slab, with HSE06 for the band edges that are marked so", "program": "our DFT code", "known_error": "In our tests on ten faces, ionisation energies were on average 0.4 eV off in HSE06 and 0.8 in r²SCAN, and up to 1.1 and 1.7 too low (MgO), and seven faces' affinities 0.3 and 0.4 eV off on average, and up to 0.9 and 1.2; the surface energy is untested."}, "notes": ["The band edges are the crystal's own, and leave out the face's states in the gap.", "The cut isn't flat, but goes round some atoms.", "The cut breaks 16.6 Na–Cl (2.69 to 3.46 Å) bonds per nm², for the two new faces together.", "The band edges leave out the 4f levels of Ho, which may really lie in the gap and set the ionisation energy or the affinity.", "The slab is bare and stoichiometric. A learned potential (PET-OMat) chose its cut and starting positions, from which r²SCAN+rVV10 relaxed it, with its middle held. A reconstruction may have been missed.", "The remaining notes are on the crystal's structure and ground state.", "Ho is calculated as trivalent, with its 4f electrons held in the core, so their moment and levels are left out. Its PAW file is pslibrary's, regenerated with an added f projector that was set by agreement with VASP.", "The gap in r²SCAN+rVV10 is usually too narrow, but the 4f levels that are left out, above all Pr's and Tb's, can really lie inside a wide gap, and make the real one narrower still."], "caution": "The crystal's structure or ground state is in some doubt; see the notes after the results.", "structure": {"cell": {"a": 6.688, "b": 7.215, "c": 11.913, "beta": 122.94}, "sites": [["Na", "2a", 0, 0, 0], ["Na", "4e", 0.2079, 0.0884, 0.7422], ["Ho", "2d", 0.5, 0, 0.5], ["Cl", "4e", 0.1129, 0.1799, 0.4316], ["Cl", "4e", 0.2529, 0.8074, 0.921], ["Cl", "4e", 0.4052, 0.0614, 0.2583]], "relaxed_in": "r²SCAN+rVV10", "starting_structure": "a measured one from the Crystallography Open Database", "slab": {"atoms": 60, "thickness_A": 20.1, "surface_cell": {"a": 7.21, "b": 10.0, "gamma": 90.0}}}, "values": {"surface_energy_J_per_m2": 0.33, "ionisation_energy_eV": 8.25, "electron_affinity_eV": 2.31, "ionisation_energy_hse06_eV": 8.84, "electron_affinity_hse06_eV": 2.04, "gap_at_face_eV": 5.57, "filled_surface_states_above_valence_top_eV": 0.38, "tensile_surface_stress_averaged_over_directions_N_per_m": 0.0, "outer_atoms_move_out_from_slab_middle_A": {"Cl": -0.09}}, "ground_state": {"method": "r²SCAN+rVV10", "program": "our DFT code", "energy_above_hull_meV_per_atom": 4, "magnetic_order_without_4f_moments": "none"}, "notes_on_the_results": {"notes": ["Another cut of this face gives 0.46 J/m².", "The remaining notes are on the crystal's structure and ground state.", "Its volume ends 5% smaller than in the measured structure from which it began, which is beyond the usual error."]}, "run_times": {"this_property": ["The learned potential PET-OMat, first guess at the structure, which DFT may not use (20 atoms): 13 s on 4 vCPUs (AMD EPYC).", "The learned potential PET-OMat, screening and relaxations of candidate slabs, 3 runs (at most 128 atoms): from 87 s (1 face) to 15 min (15 faces) on 16 vCPUs (AMD EPYC), summing to 18 min.", "Our DFT code, r²SCAN+rVV10 relaxation in a fixed cell, 8 runs (cell with vacuum): from 27 s (40 atoms, 6 k-points, 5 steps) to 53 s (60 atoms, 6 k-points, 7 steps) on 16 vCPUs (AMD EPYC), summing to 5.4 min.", "Our DFT code, r²SCAN+rVV10 single point, 14 runs: from 7 s (20 atoms, 36 k-points) to 41 s (60 atoms, 9 k-points, cell with vacuum) on 16 vCPUs (AMD EPYC), summing to 4.7 min.", "Our DFT code, r²SCAN+rVV10 single point (20 atoms, 3×3×3 k-mesh): 15 s on 4 vCPUs (AMD EPYC).", "Our DFT code, r²SCAN+rVV10 single point with band energies, 4 runs (60 atoms, 9 k-points, cell with vacuum): from 61 s (bands at 16 k-points) to 76 s (bands at 17 k-points) on 16 vCPUs (AMD EPYC), summing to 4.4 min.", "Our DFT code, r²SCAN+rVV10 single point with band energies, 2 runs (20 atoms, bands at 1 k-point): 13 s (12 k-points) and 13 s (18 k-points) on 4 vCPUs (AMD EPYC).", "Our DFT code, HSE06 single point with band energies (20 atoms, 12 k-points, bands at 3 k-points): 1.7 min on 16 vCPUs (AMD EPYC).", "Our DFT code, HSE06 single point, 4 runs (40 atoms, 4 k-points, cell with vacuum): 12 to 18 min each on 16 vCPUs (AMD EPYC), summing to 61 min.", "Together these used 25 vCPU-hours.", "These runs were for 4 cuts of its faces together."]}}